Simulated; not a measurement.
{"formula": "Cs3NpO2Cl4", "space_group": "C2/c", "property": "relaxed structure and formation energy", "method": {"name": "r²SCAN+rVV10", "program": "dft", "known_error": "On compounds of Pa to Cm in our tests, with or without rVV10, it missed over 50 measured formation enthalpies by 0.07 to 0.08 eV per atom and 147 volumes by 2.2% on average."}, "notes": ["A learned potential took the relaxation's first steps, and DFT finished it. No distortion of lower symmetry was looked for, except any that an order of spins or orbitals brings, so the crystal may be unstable against one.", "The values with spin–orbit coupling rest on a further run, with no atom moved and the spins started along c. All the others leave it out. With Pa to Cm we haven't tested the coupling's effect on the formation energy, which can differ much between functionals.", "The hull is built from a list of measured and predicted phases of these elements, in the same method. Most of those were relaxed by a learned potential and then loosely by DFT, which in a few left the potential's cell as it was.", "In our tests the cohesive energies of Th to Cm missed by up to 1 eV per atom.", "A label such as Cs1 counts that element's sites, in the structure's order.", "The formation energy is relative to bcc Cs, α-Np, O₂ molecules and Cl₂ molecules.", "Our list of phases has no other structure of this formula, so none was compared.", "A partly filled 5f shell has several states in r²SCAN, and a calculation can end in one that is up to 0.1 eV per atom above the lowest, with another gap and another ranking of the magnetic orders.", "The moments on neptunium are the spins alone, without the orbital moment, which opposes the spin and is usually as large or larger. The real moments on neptunium, and their order, may be quite different, or they may vanish.", "Neptunium has no stable isotope, so this crystal is radioactive.", "With spin–orbit coupling a gap in r²SCAN+rVV10 is usually too narrow, so it needn't be nearer the real one than the gap without.", "r²SCAN+rVV10 can choose the wrong magnetic order, or give one to a crystal that really has none."], "caution": "Some of these results are doubtful; see the notes after them.", "values": {"formation_energy_eV_per_atom": -2.604, "energy_above_hull_meV_per_atom": 11, "cohesive_energy_eV_per_atom": 4.42, "band_gap_eV": 1.93, "gap_is_direct": true, "least_direct_gap_eV": 1.93, "density_g_per_cm3": 4.29, "volume_Å3_per_atom": 31.31, "magnetic_order": "ferromagnetic", "kind_of_order_is_decided_in_this_method": false, "net_moment_μB_per_formula_unit": 2.0, "formation_energy_with_spin_orbit_eV_per_atom": -2.607, "band_gap_with_spin_orbit_eV": 1.75, "dimensions_of_bonding": 3, "is_polar": false, "nearest_neighbours_Å": {"Np–O": 1.82, "Np–Cl": 2.76, "Cs–O": 3.03}, "neighbours": {"Cs1": "2 O at 3.03 Å (130° apart) and 6 Cl (2 at 3.41, 2 at 3.60 and 2 at 3.80 Å)", "Cs2": "2 O at 3.13 and 3.14 Å (117° apart) and 6 Cl at 3.46 to 3.79 Å [1 more Cl at 4.18 Å]", "Np": "2 O at 1.82 Å (180° apart) and 4 Cl (2 at 2.76 and 2 at 2.77 Å) [NpO₂Cl₄ octahedron, uneven bonds]", "O": "1 Np at 1.82 Å and 3 Cs (1 at 3.03, 1 at 3.13 and 1 at 3.14 Å)", "Cl1": "1 Np at 2.77 Å and 5 Cs at 3.56 to 3.80 Å", "Cl2": "1 Np at 2.76 Å and 4 Cs at 3.41 to 3.51 Å"}, "lowest_mixture_of_other_formulas": [{"formula": "Cs7Np3O6Cl12", "space_group": "I-43d", "share_of_atoms": 0.56, "formation_energy_eV_per_atom": -2.538, "structure_is_from": "the Materials Project"}, {"formula": "CsCl", "space_group": "Pm-3m", "share_of_atoms": 0.32, "formation_energy_eV_per_atom": -2.341, "structure_is_from": "the Materials Project"}, {"formula": "NpO2", "space_group": "Fm-3m", "share_of_atoms": 0.12, "formation_energy_eV_per_atom": -3.705, "structure_is_from": "the Materials Project"}], "energy_above_that_mixture_meV_per_atom": 11}, "measured": ["Measured at an unlisted temperature: a = 15.468 Å, b = 7.275 Å, c = 12.757 Å and β = 117.23° (Alcock et al., Acta Crystallographica B 38, 1805, 1982; COD 2106819). The relaxed volume is 1.9% smaller. In the measured cell, the relaxed fractional coordinates put every atom within 0.08 Å of its measured place.", "Measured on Cs3NpO2Cl4 (phase not stated): formation enthalpy -2449.1 kJ/mol (298.15 K).", "Measured: volume 32.08 Å³/atom (diffraction).", "Measured: volume 31.91 Å³/atom (diffraction)."], "structure": {"cell": {"a": 15.575, "b": 7.166, "c": 12.657, "beta": 117.57}, "sites": [["Cs", "4e", 0, 0.0741, 0.25], ["Cs", "8f", 0.1508, 0.3102, 0.6274], ["Np", "4c", 0.25, 0.25, 0], ["O", "8f", 0.1983, 0.1053, 0.8665], ["Cl", "8f", 0.0959, 0.1793, 0.0468], ["Cl", "8f", 0.1533, 0.4442, 0.3641]], "relaxed_in": "r²SCAN+rVV10", "before_relaxation": {"source": "a measured one from the Crystallography Open Database", "space_group": "C2/c", "cell": {"a": 15.468, "b": 7.275, "c": 12.757, "beta": 117.23}, "sites": [["Cs", "4e", 0, 0.0848, 0.25], ["Cs", "8f", 0.1513, 0.3125, 0.6299], ["Np", "4c", 0.25, 0.25, 0], ["O", "8f", 0.1963, 0.1078, 0.8688], ["Cl", "8f", 0.0964, 0.1793, 0.0481], ["Cl", "8f", 0.1541, 0.4477, 0.3683]]}}, "notes_on_the_results": {"notes": ["The magnetic order is undecided, since the lowest states are too close to rank with confidence. The spins lie 7.2 Å or more apart and hardly couple, so they would be paramagnetic at all but the lowest temperatures.", "The band gap is direct, at a point near k = (1, 0.27, 0). Both edges of the gap belong to the majority spin. The valence bands are as high at the zone-boundary point k = (1, 0, 0), to within 0.01 eV. The conduction bands are as low at the zone-boundary point k = (1, 0, 0), to within 0.01 eV. r²SCAN puts the filled 5f levels of neptunium too high and the empty ones too low, so the real gap may be much wider than r²SCAN's, as it was by 1.5 to 2 eV in our tests of three dioxides. Here k is in the reciprocal axes of the conventional cell."]}, "run_times": {"relaxation_and_ground_state": ["r²SCAN+rVV10 single point, 23 runs (spin-polarised): from 20 s (20 atoms, 20 k-points, light settings) to 8.4 min (20 atoms, 72 k-points) on 16 vCPUs (AMD EPYC), summing to 70 min.", "r²SCAN+rVV10 single point (20 atoms, 24 k-points, light settings): 50 s on 4 vCPUs (AMD EPYC).", "r²SCAN+rVV10 relaxation, with its SCF unconverged (20 atoms, 18 k-points, spin-polarised): 2.9 min on 16 vCPUs (AMD EPYC).", "r²SCAN+rVV10 relaxation (20 atoms, 18 k-points, spin-polarised, 7 steps): 21 min on 16 vCPUs (AMD EPYC).", "r²SCAN+rVV10 single point with band energies, 3 runs (20 atoms, spin-polarised): from 3.5 min (12 k-points, bands at 13 k-points) to 5.7 min (72 k-points, bands at 31 k-points) on 16 vCPUs (AMD EPYC), summing to 15 min.", "r²SCAN+rVV10+SOC single point with band energies, 2 runs (20 atoms, 12 k-points): 20 min (bands at 13 k-points) and 40 min (with a search for the band edges over many further k-points) on 16 vCPUs (AMD EPYC).", "Together these used 45 vCPU-hours."]}}